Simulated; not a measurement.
{"series": "Responses to fields and strains: HfO2 with 2 Nd on cation sites and 1 anion vacancy, in a cell of 32 formula units, as a (001) film", "what_changes": "the strain", "about": "These values are gathered from the members' own records, and the series may have further members that aren't given here. A pair of members is compared in the methods that have both. The methods disagree on it if two put it in opposite orders, each by more than any stated margin, and it's otherwise too close to tell if one is within that margin. Signs are counted likewise. A percentage is null where the mean size is within the margin. Agreement between methods doesn't show that they're right.", "quantities": [{"quantity": "the polar phase's static permittivity normal to the film", "methods_and_checks": ["DFT, for one domain at 0 K, from structures that the learned potential PET-MAD proposed. Each functional has its own relaxations. Against measurements, the static permittivity of stress-free cells in r²SCAN+rVV10 had errors of −31 to +145% (8 values) in HfO2 and its alloys and −11 to +27% (6 values) in ZrO2 and its alloys."], "members": [{"member": "-2%", "r²SCAN+rVV10": 22.8, "r²SCAN": 22.9, "PBEsol": 23.3, "LDA": 22.3}, {"member": "0%", "r²SCAN+rVV10": 22.7, "r²SCAN": 23.4, "PBEsol": 23.7, "LDA": 22.3}, {"member": "2%", "r²SCAN+rVV10": 24.8, "r²SCAN": 26.6, "PBEsol": 26.0, "LDA": 23.8}], "agreement": {"margin": 0.2, "all methods": {"on_each_member's_sign": {"agree": 3, "disagree": 0}, "on_each_pair's_order": {"agree": 2, "disagree": 0, "too_close_to_tell": 1}}, "r²SCAN against r²SCAN+rVV10": {"on_each_member's_sign": {"agree": 3, "disagree": 0}, "on_each_pair's_order": {"agree": 2, "disagree": 0, "too_close_to_tell": 1}, "mean_difference": 0.867, "mean_absolute_difference_as_percent_of_the_mean_size": 3.7, "mean_absolute_difference_in_changes_between_members_as_percent_of_their_mean_size": 81.0}, "PBEsol against r²SCAN+rVV10": {"on_each_member's_sign": {"agree": 3, "disagree": 0}, "on_each_pair's_order": {"agree": 2, "disagree": 0, "too_close_to_tell": 1}, "mean_difference": 0.9, "mean_absolute_difference_as_percent_of_the_mean_size": 3.8, "mean_absolute_difference_in_changes_between_members_as_percent_of_their_mean_size": 33.3}, "LDA against r²SCAN+rVV10": {"on_each_member's_sign": {"agree": 3, "disagree": 0}, "on_each_pair's_order": {"agree": 2, "disagree": 0, "too_close_to_tell": 1}, "mean_difference": -0.633, "mean_absolute_difference_as_percent_of_the_mean_size": 2.7, "mean_absolute_difference_in_changes_between_members_as_percent_of_their_mean_size": 28.6}}}, {"quantity": "the polar phase's e33, in C/m²", "methods_and_checks": ["DFT, for one domain at 0 K, from structures that the learned potential PET-MAD proposed. Each functional has its own relaxations. Signs are for an axis along the polarisation, as counted from the fluorite structure. This quantity wasn't checked against measurements in HfO2 or ZrO2."], "members": [{"member": "-2%", "r²SCAN+rVV10": -1.01, "r²SCAN": -0.82, "PBEsol": -0.95, "LDA": -1.15}, {"member": "0%", "r²SCAN+rVV10": -1.49, "r²SCAN": -1.36, "PBEsol": -1.41, "LDA": -1.56}, {"member": "2%", "r²SCAN+rVV10": -2.12, "r²SCAN": -2.25, "PBEsol": -2.06, "LDA": -2.05}], "agreement": {"margin": 0.015, "all methods": {"on_each_member's_sign": {"agree": 3, "disagree": 0}, "on_each_pair's_order": {"agree": 3, "disagree": 0}}, "r²SCAN against r²SCAN+rVV10": {"on_each_member's_sign": {"agree": 3, "disagree": 0}, "on_each_pair's_order": {"agree": 3, "disagree": 0}, "mean_difference": 0.0633, "mean_absolute_difference_as_percent_of_the_mean_size": 9.7, "mean_absolute_difference_in_changes_between_members_as_percent_of_their_mean_size": 28.8}, "PBEsol against r²SCAN+rVV10": {"on_each_member's_sign": {"agree": 3, "disagree": 0}, "on_each_pair's_order": {"agree": 3, "disagree": 0}, "mean_difference": 0.0667, "mean_absolute_difference_as_percent_of_the_mean_size": 4.3, "mean_absolute_difference_in_changes_between_members_as_percent_of_their_mean_size": 1.8}, "LDA against r²SCAN+rVV10": {"on_each_member's_sign": {"agree": 3, "disagree": 0}, "on_each_pair's_order": {"agree": 3, "disagree": 0}, "mean_difference": -0.0467, "mean_absolute_difference_as_percent_of_the_mean_size": 6.1, "mean_absolute_difference_in_changes_between_members_as_percent_of_their_mean_size": 18.9}}}, {"quantity": "the polar phase's d33 with its plane clamped, in pm/V", "methods_and_checks": ["DFT, for one domain at 0 K, from structures that the learned potential PET-MAD proposed. Each functional has its own relaxations. Signs are for an axis along the polarisation, as counted from the fluorite structure. This quantity wasn't checked against measurements in HfO2 or ZrO2."], "members": [{"member": "-2%", "r²SCAN+rVV10": -2.57, "r²SCAN": -2.08, "PBEsol": -2.48, "LDA": -2.9}, {"member": "0%", "r²SCAN+rVV10": -3.98, "r²SCAN": -3.62, "PBEsol": -3.93, "LDA": -4.19}, {"member": "2%", "r²SCAN+rVV10": -6.24, "r²SCAN": -6.83, "PBEsol": -6.32, "LDA": -6.06}], "agreement": {"margin": 0.05, "all methods": {"on_each_member's_sign": {"agree": 3, "disagree": 0}, "on_each_pair's_order": {"agree": 3, "disagree": 0}}, "r²SCAN against r²SCAN+rVV10": {"on_each_member's_sign": {"agree": 3, "disagree": 0}, "on_each_pair's_order": {"agree": 3, "disagree": 0}, "mean_difference": 0.0867, "mean_absolute_difference_as_percent_of_the_mean_size": 11.3, "mean_absolute_difference_in_changes_between_members_as_percent_of_their_mean_size": 29.4}, "PBEsol against r²SCAN+rVV10": {"on_each_member's_sign": {"agree": 3, "disagree": 0}, "on_each_pair's_order": {"agree": 3, "disagree": 0}, "mean_difference": 0.02, "mean_absolute_difference_as_percent_of_the_mean_size": 1.7, "mean_absolute_difference_in_changes_between_members_as_percent_of_their_mean_size": 4.6}, "LDA against r²SCAN+rVV10": {"on_each_member's_sign": {"agree": 3, "disagree": 0}, "on_each_pair's_order": {"agree": 3, "disagree": 0}, "mean_difference": -0.12, "mean_absolute_difference_as_percent_of_the_mean_size": 5.6, "mean_absolute_difference_in_changes_between_members_as_percent_of_their_mean_size": 13.9}}}, {"quantity": "the tetragonal phase's static permittivity normal to the film, with its fourfold axis in the film's plane", "methods_and_checks": ["DFT, for one domain at 0 K, from structures that the learned potential PET-MAD proposed. Each functional has its own relaxations. Against measurements, the static permittivity of stress-free cells in r²SCAN+rVV10 had errors of −31 to +145% (8 values) in HfO2 and its alloys and −11 to +27% (6 values) in ZrO2 and its alloys."], "members": [{"member": "-2%", "note": "In every method the tetragonal cell has distorted with the cell's own period, and only 57 to 61% of the Hf and Zr that could have eight bonds keep them. That can halve its permittivity.", "r²SCAN+rVV10": 35.5, "r²SCAN": 39.0, "PBEsol": 36.9}, {"member": "0%", "note": "In every method the tetragonal cell has distorted with the cell's own period, and only 27 to 38% of the Hf and Zr that could have eight bonds keep them. That can halve its permittivity.", "r²SCAN+rVV10": 29.1, "r²SCAN": 29.4, "PBEsol": 29.9, "LDA": 32.3}], "agreement": {"margin": 0.4, "all methods": {"on_each_member's_sign": {"agree": 2, "disagree": 0}, "on_each_pair's_order": {"agree": 1, "disagree": 0}}, "r²SCAN against r²SCAN+rVV10": {"on_each_member's_sign": {"agree": 2, "disagree": 0}, "on_each_pair's_order": {"agree": 1, "disagree": 0}, "mean_difference": 1.9, "mean_absolute_difference_as_percent_of_the_mean_size": 5.9, "mean_absolute_difference_in_changes_between_members_as_percent_of_their_mean_size": 50.0}, "PBEsol against r²SCAN+rVV10": {"on_each_member's_sign": {"agree": 2, "disagree": 0}, "on_each_pair's_order": {"agree": 1, "disagree": 0}, "mean_difference": 1.1, "mean_absolute_difference_as_percent_of_the_mean_size": 3.4, "mean_absolute_difference_in_changes_between_members_as_percent_of_their_mean_size": 9.4}}}, {"quantity": "the monoclinic phase's static permittivity normal to the film, with its long axis (when stress-free) along the film's normal and its twofold axis in the film's plane", "methods_and_checks": ["DFT, for one domain at 0 K, from structures that the learned potential PET-MAD proposed. Each functional has its own relaxations. Against measurements, the static permittivity of stress-free cells in r²SCAN+rVV10 had errors of −31 to +145% (8 values) in HfO2 and its alloys and −11 to +27% (6 values) in ZrO2 and its alloys."], "members": [{"member": "-2%", "r²SCAN+rVV10": 15.0, "r²SCAN": 15.2, "PBEsol": 15.5, "LDA": 14.8}, {"member": "0%", "r²SCAN+rVV10": 15.2, "r²SCAN": 15.5, "PBEsol": 15.7, "LDA": 14.9}], "agreement": {"margin": 0.2, "all methods": {"on_each_member's_sign": {"agree": 2, "disagree": 0}, "on_each_pair's_order": {"agree": 0, "disagree": 0, "too_close_to_tell": 1}}, "r²SCAN against r²SCAN+rVV10": {"on_each_member's_sign": {"agree": 2, "disagree": 0}, "on_each_pair's_order": {"agree": 0, "disagree": 0, "too_close_to_tell": 1}, "mean_difference": 0.25, "mean_absolute_difference_as_percent_of_the_mean_size": 1.7, "mean_absolute_difference_in_changes_between_members_as_percent_of_their_mean_size": null}, "PBEsol against r²SCAN+rVV10": {"on_each_member's_sign": {"agree": 2, "disagree": 0}, "on_each_pair's_order": {"agree": 0, "disagree": 0, "too_close_to_tell": 1}, "mean_difference": 0.5, "mean_absolute_difference_as_percent_of_the_mean_size": 3.3, "mean_absolute_difference_in_changes_between_members_as_percent_of_their_mean_size": null}, "LDA against r²SCAN+rVV10": {"on_each_member's_sign": {"agree": 2, "disagree": 0}, "on_each_pair's_order": {"agree": 0, "disagree": 0, "too_close_to_tell": 1}, "mean_difference": -0.25, "mean_absolute_difference_as_percent_of_the_mean_size": 1.7, "mean_absolute_difference_in_changes_between_members_as_percent_of_their_mean_size": null}}}]}